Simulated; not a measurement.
{"series": "Permittivity and gap: rutile TiO₂ with 2 M for Ti and 1 W for Ti in 8 formula units, in the lowest arrangement found, stress-free", "what_changes": "M", "about": "These values are gathered from the members' own records, and the series may have further members that aren't given here. A pair of members is compared in the methods that have both. The methods disagree on it if two put it in opposite orders, each by more than any stated margin, and it's otherwise too close to tell if one is within that margin. Signs are counted likewise. A percentage is null where the mean size is within the margin. Agreement between methods doesn't show that they're right.", "quantities": [{"quantity": "1000 over the mean static permittivity", "methods_and_checks": ["DFT in VASP at 0 K, in small ordered cells, from structures that the learned potential PET-MAD proposed. Each functional has its own relaxations. A ferroelectric cell's permittivity is that of one frozen domain. So a dopant or strain that makes it more polar can lower it here, and yet raise it at room temperature, by bringing the Curie point nearer. No such permittivity has a check against measurements. Of the checks against measurements that bear on such cells, r²SCAN+rVV10 passed 1 and missed 3, as the members' records say. It missed the check of changes with doping and alloying. A doped cell is one arrangement in one shape of cell, either of which can decide the sign of a change. Undoped rutile TiO₂ is much too soft here. Its permittivity in r²SCAN+rVV10 is about 270 along a and 440 along c, against a measured 90 and 167 at room temperature, and 115 and 251 at 4 K (Samara and Peercy). So it probably turns polar too readily with strain or dopants. In PBEsol even the stress-free crystal distorts, by its vibration at (½, ½, ¼), which the real one doesn't."], "agreement": {"margin": 0.5, "all methods": {"on_each_pair's_order": {"agree": 9, "disagree": 1}}, "LDA against r²SCAN+rVV10": {"on_each_pair's_order": {"agree": 10, "disagree": 0}, "mean_difference": -2.24, "mean_absolute_difference_as_percent_of_the_mean_size": 14.1}}}, {"quantity": "the permittivity between fields of ±1 MV/cm along the most polarisable axis", "methods_and_checks": ["DFT in VASP at 0 K, in small ordered cells, from structures that the learned potential PET-MAD proposed. Each functional has its own relaxations. Of the checks against measurements that bear on such cells, r²SCAN+rVV10 passed none and missed 1, as the members' records say. A doped cell is one arrangement in one shape of cell, either of which can decide the sign of a change."], "agreement": {"margin": 4.6, "all methods": {"on_each_pair's_order": {"agree": 9, "disagree": 0, "too_close_to_tell": 1}}, "LDA against r²SCAN+rVV10": {"on_each_pair's_order": {"agree": 9, "disagree": 0, "too_close_to_tell": 1}, "mean_difference": -6.24, "mean_absolute_difference_as_percent_of_the_mean_size": 11.1}}}, {"quantity": "the gap, in eV", "methods_and_checks": ["DFT in VASP at 0 K, in small ordered cells, from structures that the learned potential PET-MAD proposed. Each functional has its own relaxations, but for the hybrids and any G₀W₀, which are on the r²SCAN+rVV10 structures. Of the checks against measurements that bear on such cells, HSE06 passed 1 and missed none, as the members' records say. A doped cell is one arrangement in one shape of cell, either of which can decide the sign of a change."], "agreement": {"margin": 0.02, "all methods": {"on_each_pair's_order": {"agree": 9, "disagree": 1}}, "LDA against r²SCAN+rVV10": {"on_each_pair's_order": {"agree": 9, "disagree": 1}, "mean_difference": -0.476, "mean_absolute_difference_as_percent_of_the_mean_size": 18.0}, "HSE06 against r²SCAN+rVV10": {"on_each_pair's_order": {"agree": 10, "disagree": 0}, "mean_difference": 1.14, "mean_absolute_difference_as_percent_of_the_mean_size": 43.0}, "dielectric-dependent hybrid against r²SCAN+rVV10": {"on_each_pair's_order": {"agree": 10, "disagree": 0}, "mean_difference": 1.14, "mean_absolute_difference_as_percent_of_the_mean_size": 43.3}}}]}